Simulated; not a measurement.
{"formula": "Ba3SmRu2O9", "space_group": "P6_3/mmc", "property": "dielectric response", "method": {"name": "r²SCAN finite displacements for the vibrations and the Born charges, by forces and Berry phases, and PBEsol+U (U = 3.5 eV on Ru) perturbation theory for the electronic permittivity, at 0 K, in its magnetic order and averaged over that order's domains", "program": "our DFT code", "known_error": "In our tests on magnetic insulators, nearly all with a U, PBEsol's electronic permittivity on its own structures was typically 17% above the measured one (17 crystals, whose mean errors ran from 5 to 40%), and in CrN, where it stood in as it does here, both permittivities were about 35% above those of one measured film, but no tested crystal had 4f in the core or had a moment on a 4d or 5d metal."}, "notes": ["The indices and the reflectance, at normal incidence, hold well below the gap and above the vibrations, and the polarisability is by Clausius and Mossotti's relation. A single permittivity is a mean over directions, and the single index and the reflectance follow from the mean electronic permittivity. The principal indices are listed lowest first, and the birefringence is their spread.", "Tensors have x along a and y in the plane of a and b, and a Born tensor is that of the atom at its site's listed position, with a row for each direction of the field. An element's sites are numbered in the structure's order.", "The listed frequencies are harmonic, at Γ and transverse, with each degenerate set given once, and a negative one is imaginary. Stability away from Γ wasn't calculated.", "The remaining notes are on the crystal's structure and ground state.", "Sm is calculated as trivalent, with its 4f electrons held in the core, so their moment and levels are left out. Its PAW file is pslibrary's, regenerated with an added f projector that was set by agreement with VASP.", "Sm's empty 4f level may really lie below the conduction band, and narrow the gap.", "r²SCAN can choose the wrong magnetic order, or give one to a crystal that really has none."], "caution": "Some of these results are doubtful; see the notes after them.", "values": {"static_permittivity": 27.1, "electronic_permittivity": 7.23, "ionic_permittivity": 19.9, "refractive_index": 2.69, "principal_refractive_indices": [2.417, 2.417, 3.162], "birefringence": 0.745, "reflectance_below_the_gap": 0.21, "electronic_polarisability_Å3_per_formula_unit": 36.2, "static_permittivity_tensor": [[23.6, 0, 0], [0, 23.6, 0], [0, 0, 34.1]], "electronic_permittivity_tensor": [[5.84, 0, 0], [0, 5.84, 0], [0, 0, 10.0]], "born_charges_e": [{"site": "Ba1", "mean": 2.51, "tensor": [[2.97, 0, 0], [0, 2.97, 0], [0, 0, 1.57]]}, {"site": "Ba2", "mean": 2.92, "tensor": [[2.93, 0, 0], [0, 2.93, 0], [0, 0, 2.89]]}, {"site": "Sm", "mean": 6.09, "tensor": [[5.43, 0, 0], [0, 5.43, 0], [0, 0, 7.42]]}, {"site": "Ru", "mean": 4.55, "tensor": [[4.22, 0, 0], [0, 4.22, 0], [0, 0, 5.21]]}, {"site": "O1", "mean": -2.18, "tensor": [[-1.6, 0, 0], [0, -2.88, 0], [0, 0, -2.07]]}, {"site": "O2", "mean": -2.83, "tensor": [[-1.7, 0, 0], [0, -3.63, -1.6], [0, -2.07, -3.16]]}], "infrared_active_frequencies_cm-1": [67, 89, 104, 105, 172, 189, 189, 276, 322, 347, 461, 508, 603, 642], "permittivity_that_each_adds": [3.46, 0.87, 5.53, 0.95, 1.57, 1.61, 1.77, 0.38, 0.69, 0.16, 0.57, 0.71, 1.0, 0.59], "other_optical_frequencies_cm-1": [-17, 52, 56, 58, 59, 79, 86, 88, 93, 93, 99, 105, 117, 130, 149, 152, 163, 167, 176, 238, 244, 249, 254, 282, 284, 298, 309, 316, 346, 353, 387, 398, 399, 400, 501, 509, 583, 584, 584, 612, 628, 737, 790, 797], "highest_polar_longitudinal_frequency_cm-1": 712}, "structure": {"cell": {"a": 5.942, "c": 14.7}, "sites": [["Ba", "2b", 0, 0, 0.25], ["Ba", "4f", "1/3", "2/3", 0.1032], ["Sm", "2a", 0, 0, 0], ["Ru", "4f", "1/3", "2/3", 0.6632], ["O", "6h", 0.5108, 0.0216, 0.25], ["O", "12k", 0.1771, 0.3542, 0.5917]], "relaxed_in": "r²SCAN", "starting_structure": "a measured one from the Crystallography Open Database"}, "ground_state": {"method": "r²SCAN", "program": "our DFT code", "energy_above_hull_meV_per_atom": 0, "magnetic_order_without_4f_moments": "antiferromagnetic"}, "notes_on_the_results": {"notes": ["Perturbation theory here doesn't take r²SCAN with spin, so the electronic permittivity is PBEsol+U's, on the same structure. HSE06 gave no electronic permittivity. One of its runs stopped before its end. So PBEsol stood in for HSE06, with a U of 3.5 eV on Ru. In our tests PBEsol+U's value was 8 to 34% above HSE06's in seven magnets, and 81% in one with a narrow gap, so it doesn't compare well with another crystal's in HSE06.", "Of the 19.9 that the ions add to the mean permittivity, 5.53 comes from the vibration at 104 cm⁻¹ (kinetic energy 62% Ba, 19% O and 12% Ru), 3.46 from that at 67 cm⁻¹ (72% Ba) and 1.77 from that at 189 cm⁻¹ (73% Sm and 14% O).", "The lowest optical vibration's kinetic energy is 100% O, and the highest one's 95% O.", "The lowest frequency is too near zero to tell whether the crystal would distort, since for such a vibration a real one under 32 cm⁻¹ can't be told from an imaginary one.", "By site, the lowest vibration's kinetic energy is 71% O2 and 29% O1.", "With so narrow a gap the electronic permittivity can be far off.", "Whether it has a gap depends on its magnetic state, since it is a metal in at least one other that was tried.", "The structure's symmetry forbids piezoelectricity.", "A comparison in PBEsol, with a U of 3.5 eV on Ru, on the crystal relaxed again, gave no result. One of its runs stopped before its end. That relaxation, and any run in PBEsol with phonons or Berry phases, count in this record's times, but not in its values.", "The remaining notes are on the crystal's structure and ground state.", "Without a U, the gap in r²SCAN of a compound with moments on an open d shell can be several times too narrow.", "The ground state leaves out spin–orbit coupling, which is strong on Ru, and can change or remove the moments, and with them the order and any gap."]}, "run_times": {"this_property": ["Our DFT code, r²SCAN finite-difference Γ-point phonons with their ground state (60 atoms, 48 k-points, spin-polarised): 3.6 h on 16 vCPUs (AMD EPYC).", "Our DFT code, r²SCAN single point with Berry-phase polarisation, 31 runs (60 atoms, 84 k-points, spin-polarised): 52 s to 6.9 min each on 16 vCPUs, summing to 1.7 h.", "Our DFT code, HSE06 single point (60 atoms, 12 k-points, spin-polarised): 80 min on 16 vCPUs (AMD EPYC).", "Our DFT code, HSE06 DFPT permittivity and Born charges with their ground state, unfinished (60 atoms, 12 k-points, spin-polarised): 10 h on 32 vCPUs (AMD EPYC).", "Our DFT code, PBEsol+U single point, 4 runs (60 atoms, spin-polarised): from 43 s (12 k-points) to 97 s (48 k-points) on 16 vCPUs, summing to 4.8 min.", "Our DFT code, PBEsol+U single point with band energies, 4 runs (60 atoms, 48 k-points, spin-polarised): from 79 s (bands at 31 k-points) to 5.7 min (bands at 67 k-points) on 16 vCPUs, summing to 13 min.", "Our DFT code, PBEsol+U DFPT permittivity and Born charges with their ground state (60 atoms, 36 k-points, 192-point k-mesh for the field's response in a reduced basis, spin-polarised): 27 min on 32 vCPUs (Intel Xeon).", "Our DFT code, PBEsol+U relaxation (60 atoms, 30 k-points, spin-polarised, 7 steps): 5.0 min on 16 vCPUs (AMD EPYC).", "Our DFT code, PBEsol+U DFPT Γ-point phonons, permittivity and Born charges with their ground state, unfinished (60 atoms, 36 k-points, spin-polarised): 96 min on 32 vCPUs (AMD EPYC).", "Together these used 498 vCPU-hours."]}}